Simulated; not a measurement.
{"material": "Pm-3m LaPd₃(100) on Pm-3m Cu₃Au(100)", "family": "joints between two conductors", "design": {"substrate": "Cu3Au", "film": "LaPd3", "fit": 1}, "method": "One abrupt interface between two stoichiometric slabs in vacuum, at 0 K, with the film strained to the substrate. Indices are on the axes of each space group's standard setting. Each crystal was relaxed beforehand in r²SCAN+rVV10 in VASP. The learned potential PET-MAD ranked its faces and endings, and with D3 chose the arrangement, and but for magnetic metals and some other magnets set the film's thinning and inner displacements and each slab's far face, which DFT holds as they are. r²SCAN+rVV10 in our DFT code (PAW, 480 eV, dipole correction) relaxed up to 6 Å on each side of the interface, and the same atoms of each slab alone, for up to three pairs of endings. The values are those of the pair with the highest work of separation less the cost of its two cuts, which is the potential's less what the bare slabs gain in DFT.", "check_against_measurements": {"summary": "The works were compared with published values for 30 pairs. The 6 pairs of solid elements, whose values rest on estimated surface energies, were 0.27 J/m² off (root mean square), but the 24 of a metal on a carbide, nitride or boride, mostly measured as liquid drops and then raised by 28% (the median by which the solid metals' calculated surface energies exceed their liquids' measured surface tensions), were 1.3 J/m² too high on average, and their differences hardly beat predicting none (1.15 against 1.26 J/m²). The work functions of 41 faces, nearly all of elements, were 0.31 eV off, and 0.11 eV too low on average. Works between other compounds, and the distance, are unchecked. About a fifth of the library was added after this comparison: most of its magnets, ordered alloys and semimetals, every crystal of over 24 atoms, and those with Pr, Nd or a noble gas.", "properties": {"work of separation": {"bar": "missed, with an error in a change of 1.18 J/m², against a bar of 0.45 and 1.44 for predicting no change", "least_change_taken_as_resolved": "1.45 J/m²"}, "contact potential": {"bar": "missed, with an error in a change of 0.41 eV, against a bar of 0.30 and 0.82 for predicting no change", "least_change_taken_as_resolved": "0.45 eV"}}}, "warnings": ["Nothing tests how far the two crystals would react in time, or whether this interface could be grown. Other faces, endings or oxygen contents can give very different values."], "substrate": {"formula": "Cu3Au", "space_group": "Pm-3m", "lattice_lengths_A": [3.726, 3.726, 3.726], "face": "(100)", "cells_in_the_ending": 1, "outer_planes_before_relaxing": "Cu₂, CuAu at 1.9 Å", "on_the_relaxed_bare_face": "each element's outermost atom lies at a depth of 0.0 Å for Cu and 1.8 Å for Au", "bare_work_function_eV": 4.57}, "film": {"formula": "LaPd3", "space_group": "Pm-3m", "lattice_lengths_A": [4.184, 4.184, 4.184], "face": "(100)", "cells_in_the_ending": 1, "outer_planes_before_relaxing": "Pd₂, LaPd at 2.1 Å", "on_the_relaxed_bare_face": "each element's outermost atom lies at a depth of 0.0 Å for Pd and 1.9 Å for La", "note": "The lattice lengths are the unstrained crystal's, and the bare levels the strained film's.", "bare_work_function_eV": 4.72}, "fit": "4 cells of LaPd₃(100) on 5 of Cu₃Au(100), with [001] along [012], in 69.4 Å² and 128 atoms; the film is strained by −0.4% and −0.4% in the plane and +0.5% along its normal", "values": {"work_of_separation_J_per_m2": 3.67, "shortest_distance_across_A": 2.53, "contact_potential_eV": 0.14}, "standard_errors": {}, "definitions": {"work_of_separation_J_per_m2": "The energy to part the interface into two relaxed slabs, with the film still strained.", "shortest_distance_across_A": "The shortest distance between an atom of the substrate and one of the film.", "contact_potential_eV": "The film's work function less the substrate's, on the bare faces that join."}, "search": ["the learned potential PET-MAD, with D3's dispersion, relaxed 32 placings of 4 pairs of endings, and has a work of separation of 3.89 J/m² for this one", "Cu₃Au ends, before relaxing and in one cell of its face, in Cu₂, CuAu at 1.9 Å", "LaPd₃ ends, before relaxing and in one cell of its face, in Pd₂, LaPd at 2.1 Å"], "other_endings": ["in the same DFT with Cu₃Au ending in CuAu, Cu₂ at 1.9 Å, which ranks 0.56 J/m² behind: contact potential −0.19 eV and work of separation 3.10 J/m², with a bare work function of 4.91 eV for Cu₃Au and Pd–Cu nearest across (its joined cell's furthest atom, of Pd, moved 1.02 Å)", "in the same DFT with LaPd₃ ending in LaPd, Pd₂ at 2.1 Å, which ranks 1.21 J/m² behind: contact potential −1.54 eV and work of separation 2.49 J/m², with a bare work function of 3.03 eV for LaPd₃ and Pd–Cu nearest across (its joined cell's furthest atom, of Cu, moved 0.97 Å)"], "bonding": "shortest distance across 2.53 Å (Pd–Cu, the film's atom first); contacts within 1.17 times their covalent radii and 0.7 Å of both atoms' shortest: Pd–Cu 46.1 per nm² at 2.53–2.74 Å", "structure": {"cell_A": [[3.726, 7.452, 0.0], [-7.452, 3.726, 0.0], [0.0, 0.0, 40.32]], "symbols": "Cu Au Cu Cu Cu Au Cu Cu Cu Au Cu Cu Cu Au Cu Cu Cu Au Cu Cu Cu Au Cu Cu Cu Au Cu Cu Cu Au Cu Cu Cu Au Cu Cu Cu Au Cu Cu Cu Au Cu Cu Cu Au Cu Cu Cu Au Cu Cu Cu Au Cu Cu Cu Au Cu Cu Cu Au Cu Cu Cu Au Cu Cu Cu Au Cu Cu Cu Au Cu Cu Cu Au Cu Cu La Pd Pd Pd La Pd Pd Pd La Pd Pd Pd La Pd Pd Pd La Pd Pd Pd La Pd Pd Pd La Pd Pd Pd La Pd Pd Pd La Pd Pd Pd La Pd Pd Pd La Pd Pd Pd La Pd Pd Pd", "substrate_atoms": 80, "positions_from_the_learned_potential_A": [[-1.86, 5.59, 7.56], [-3.73, 3.72, 7.42], [-3.72, 5.59, 9.28], [-1.86, 3.72, 9.28], [-1.86, 5.59, 11.13], [-3.73, 3.73, 11.14], [-3.73, 5.59, 12.98], [-1.86, 3.73, 12.98], [-1.86, 5.59, 14.84], [-3.73, 3.73, 14.84], [-3.72, 5.59, 16.68], [-1.86, 3.72, 16.69], [-1.86, 5.58, 18.53], [-3.73, 3.74, 18.53], [-3.72, 5.59, 20.45], [-1.87, 3.71, 20.37], [-1.86, 9.31, 7.56], [-3.73, 7.45, 7.42], [-3.72, 9.31, 9.28], [-1.86, 7.45, 9.28], [-1.86, 9.31, 11.13], [-3.73, 7.45, 11.14], [-3.73, 9.31, 12.98], [-1.86, 7.45, 12.98], [-1.86, 9.31, 14.84], [-3.73, 7.45, 14.84], [-3.73, 9.31, 16.69], [-1.86, 7.45, 16.69], [-1.86, 9.32, 18.55], [-3.71, 7.44, 18.54], [-3.71, 9.3, 20.38], [-1.85, 7.45, 20.38], [-5.59, 5.59, 7.56], [3.72, 7.45, 7.42], [0.0, 1.86, 9.28], [-5.59, 3.72, 9.28], [-5.59, 5.59, 11.13], [3.72, 7.45, 11.14], [-0.0, 1.86, 12.98], [-5.59, 3.73, 12.98], [-5.59, 5.59, 14.84], [0.0, 0.0, 14.84], [-0.0, 1.86, 16.69], [-5.59, 3.73, 16.69], [-5.59, 5.59, 18.53], [3.71, 7.44, 18.54], [0.01, 1.86, 20.38], [-5.6, 3.73, 20.38], [1.86, 5.59, 7.56], [-0.0, 3.72, 7.42], [0.0, 5.59, 9.28], [-5.59, 7.45, 9.28], [1.86, 5.59, 11.13], [-0.0, 3.73, 11.14], [-0.0, 5.59, 12.98], [1.86, 3.73, 12.98], [1.86, 5.59, 14.84], [-0.0, 3.73, 14.84], [0.0, 5.59, 16.69], [1.86, 3.73, 16.69], [1.86, 5.59, 18.53], [0.0, 3.73, 18.55], [-0.01, 5.59, 20.38], [-5.58, 7.47, 20.37], [-1.86, 1.86, 7.56], [-0.0, 7.45, 7.42], [0.0, 9.31, 9.28], [1.86, 7.45, 9.28], [-1.86, 1.86, 11.13], [-0.0, 7.45, 11.14], [-3.73, 1.86, 12.98], [1.86, 7.45, 12.98], [-1.86, 1.86, 14.84], [-0.0, 7.45, 14.84], [-3.73, 1.87, 16.69], [1.87, 7.45, 16.68], [-1.86, 1.86, 18.53], [0.02, 7.46, 18.54], [-3.74, 1.87, 20.38], [1.86, 7.45, 20.45], [-3.74, 5.59, 32.9], [-0.94, 6.52, 32.51], [-2.8, 7.45, 30.68], [-1.87, 4.65, 30.68], [-3.74, 5.58, 28.54], [-0.94, 6.52, 28.56], [-2.79, 7.48, 26.48], [-1.84, 4.64, 26.48], [-3.74, 5.58, 24.42], [-0.94, 6.53, 24.62], [-3.57, 7.55, 22.22], [-1.76, 5.44, 22.21], [-1.87, 9.31, 32.9], [-2.8, 2.79, 32.51], [-4.67, 3.72, 30.68], [-0.01, 8.38, 30.68], [-1.88, 9.31, 28.54], [-2.81, 2.79, 28.56], [-4.69, 3.69, 26.48], [-0.05, 8.4, 26.48], [-1.88, 9.32, 23.95], [-2.81, 2.79, 24.62], [-3.87, 3.62, 22.21], [-0.1, 7.59, 22.21], [-0.01, 3.72, 32.9], [-4.67, 8.38, 32.51], [0.92, 5.58, 30.68], [-5.6, 6.52, 30.68], [-0.02, 3.72, 28.54], [-4.67, 8.38, 28.56], [0.9, 5.55, 26.48], [-5.63, 6.54, 26.49], [-0.01, 3.73, 23.95], [-4.67, 8.38, 24.62], [1.74, 5.48, 22.21], [-5.69, 5.74, 22.22], [1.85, 7.45, 32.9], [-6.53, 4.65, 32.51], [-0.94, 1.86, 30.68], [-3.74, 10.24, 30.68], [1.85, 7.45, 28.54], [-6.53, 4.65, 28.56], [-0.93, 1.9, 26.48], [-3.7, 10.23, 26.48], [1.85, 7.45, 24.42], [-6.53, 4.66, 24.62], [-1.73, 1.97, 22.21], [-3.62, 11.04, 22.21]], "relaxed_positions_A": [[-1.86, 5.59, 7.56], [-3.73, 3.72, 7.42], [-3.72, 5.59, 9.28], [-1.86, 3.72, 9.28], [-1.86, 5.59, 11.13], [-3.73, 3.73, 11.14], [-3.73, 5.59, 12.98], [-1.86, 3.73, 12.98], [-1.86, 5.59, 14.84], [-3.73, 3.73, 14.84], [-3.73, 5.59, 16.72], [-1.86, 3.73, 16.73], [-1.86, 5.59, 18.62], [-3.73, 3.74, 18.6], [-3.73, 5.59, 20.53], [-1.86, 3.71, 20.44], [-1.86, 9.31, 7.56], [-3.73, 7.45, 7.42], [-3.72, 9.31, 9.28], [-1.86, 7.45, 9.28], [-1.86, 9.31, 11.13], [-3.73, 7.45, 11.14], [-3.73, 9.31, 12.98], [-1.86, 7.45, 12.98], [-1.86, 9.31, 14.84], [-3.73, 7.45, 14.84], [-3.73, 9.31, 16.73], [-1.86, 7.45, 16.73], [-1.86, 9.32, 18.63], [-3.72, 7.44, 18.6], [-3.72, 9.3, 20.44], [-1.85, 7.45, 20.44], [-5.59, 5.59, 7.56], [3.72, 7.45, 7.42], [0.0, 1.86, 9.28], [-5.59, 3.72, 9.28], [-5.59, 5.59, 11.13], [3.72, 7.45, 11.14], [0.0, 1.86, 12.98], [-5.59, 3.73, 12.98], [-5.59, 5.59, 14.84], [0.0, 0.0, 14.84], [-0.0, 1.86, 16.73], [-5.59, 3.73, 16.73], [-5.59, 5.59, 18.62], [3.71, 7.45, 18.6], [0.02, 1.87, 20.45], [-5.6, 3.73, 20.44], [1.86, 5.59, 7.56], [-0.0, 3.72, 7.42], [0.0, 5.59, 9.28], [-5.59, 7.45, 9.28], [1.86, 5.59, 11.13], [-0.0, 3.73, 11.14], [0.0, 5.59, 12.98], [1.86, 3.73, 12.98], [1.86, 5.59, 14.84], [0.0, 3.73, 14.84], [0.0, 5.59, 16.73], [1.86, 3.72, 16.73], [1.86, 5.59, 18.62], [0.0, 3.73, 18.61], [-0.02, 5.59, 20.45], [-5.59, 7.47, 20.44], [-1.86, 1.86, 7.56], [-0.0, 7.45, 7.42], [0.0, 9.31, 9.28], [1.86, 7.45, 9.28], [-1.86, 1.86, 11.13], [-0.0, 7.45, 11.14], [-3.73, 1.86, 12.98], [1.86, 7.45, 12.98], [-1.86, 1.86, 14.84], [0.0, 7.45, 14.84], [-3.72, 1.87, 16.73], [1.86, 7.45, 16.72], [-1.86, 1.86, 18.62], [0.02, 7.46, 18.6], [-3.73, 1.88, 20.44], [1.86, 7.45, 20.53], [-3.73, 5.59, 33.0], [-0.94, 6.52, 32.61], [-2.8, 7.45, 30.78], [-1.87, 4.66, 30.78], [-3.74, 5.59, 28.64], [-0.94, 6.52, 28.66], [-2.79, 7.48, 26.58], [-1.84, 4.64, 26.58], [-3.73, 5.59, 24.53], [-0.94, 6.53, 24.69], [-3.58, 7.56, 22.28], [-1.76, 5.44, 22.29], [-1.87, 9.32, 33.0], [-2.8, 2.8, 32.61], [-4.66, 3.72, 30.78], [-0.0, 8.38, 30.78], [-1.87, 9.31, 28.64], [-2.8, 2.79, 28.66], [-4.68, 3.69, 26.58], [-0.04, 8.4, 26.58], [-1.87, 9.32, 24.09], [-2.81, 2.79, 24.69], [-3.87, 3.62, 22.27], [-0.11, 7.59, 22.28], [-0.01, 3.73, 33.0], [-4.66, 8.38, 32.61], [0.93, 5.59, 30.78], [-5.59, 6.52, 30.78], [-0.01, 3.72, 28.64], [-4.66, 8.38, 28.66], [0.91, 5.56, 26.57], [-5.63, 6.54, 26.58], [-0.01, 3.73, 24.09], [-4.65, 8.38, 24.69], [1.73, 5.49, 22.29], [-5.69, 5.74, 22.29], [1.86, 7.46, 33.0], [-6.52, 4.66, 32.61], [-0.94, 1.86, 30.78], [-3.73, 10.25, 30.78], [1.85, 7.45, 28.64], [-6.53, 4.66, 28.66], [-0.92, 1.89, 26.58], [-3.7, 10.23, 26.58], [1.86, 7.45, 24.53], [-6.53, 4.65, 24.69], [-1.72, 1.96, 22.29], [-3.62, 11.04, 22.27]], "largest_force_eV_per_A": 0.018}, "run_times": ["structure search with the learned potential PET-MAD and D3 (128 atoms): 173 s on 16 vCPUs (Intel Xeon).", "r²SCAN+rVV10 relaxation of a slab in our DFT code, 7 runs (48 to 128 atoms): 63 to 504 s each on 16 vCPUs (AMD EPYC, Intel Xeon).", "r²SCAN+rVV10 single point of a slab in our DFT code, 7 runs (48 to 128 atoms): 46 to 581 s each on 16 vCPUs (AMD EPYC, Intel Xeon)."]}